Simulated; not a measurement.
{"material": "amorphous Al₅₉Li₃₄Si₇ oxide", "nominal_atomic_percent": {"Al": 26.88, "Li": 15.49, "O": 54.44, "Si": 3.19}, "how_its_cells_were_made": "The learned potential PET-MAD-S 1.6 cooled 6 melts of about 99 atoms (starting temperature 3400 to 3800 K) at 94 to 110 K/ps, with its pressure corrected to DFT's, to 45% of their starting temperature, and then to 300 K in a few ps. VASP, in r²SCAN+rVV10 without spin, then relaxed each glass's atoms and volume at 0 K. Springs kept the hot anions from pairing. So fast a quench leaves more disorder than a real glass has, and the composition may really crystallise or unmix.", "cell": "Number 3 of 6. One cell's values scatter about the glass's.", "atoms_in_the_cell": {"Al": 27, "Li": 15, "O": 54, "Si": 3}, "structure": {"method": "A learned potential's quench, last relaxed in r²SCAN+rVV10 by our DFT code.", "cubic_cell_side_angstrom": 10.376, "positions_angstrom": {"Al": [[2.85, 6.01, 0.57], [2.89, 8.6, 4.02], [4.76, 6.82, 8.57], [1.0, 6.48, 2.9], [9.67, 2.09, 6.38], [3.01, 3.9, 9.52], [9.14, 4.53, 7.75], [5.6, 2.09, 0.01], [9.25, 7.87, 7.47], [1.68, 4.01, 6.72], [6.15, 5.1, 1.39], [6.89, 9.83, 6.54], [0.99, 10.1, 7.86], [2.38, 3.3, 3.68], [7.61, 1.22, 4.37], [3.65, 9.31, 6.96], [8.71, 5.54, 2.23], [3.92, 5.8, 3.35], [10.26, 6.26, 10.07], [8.64, 9.78, 1.81], [1.85, 7.04, 7.96], [8.62, 6.17, 5.28], [7.53, 7.6, 10.13], [6.42, 4.18, 4.27], [0.49, 3.53, 1.35], [3.47, 0.74, 1.85], [6.96, 2.2, 7.71]], "Li": [[5.27, 2.23, 2.63], [5.89, 9.68, 0.2], [0.27, 2.92, 9.02], [3.09, 1.22, 9.23], [10.02, 1.41, 3.13], [4.35, 3.22, 5.69], [9.96, 3.73, 4.24], [8.3, 10.28, 9.2], [0.67, 8.78, 5.43], [1.92, 8.89, 1.52], [7.8, 2.67, 2.03], [8.15, 4.21, 10.21], [2.19, 1.04, 5.91], [5.43, 7.37, 5.56], [2.29, 6.4, 5.18]], "O": [[10.2, 6.31, 1.49], [10.33, 3.79, 6.42], [1.32, 7.72, 4.09], [3.43, 7.8, 7.91], [7.35, 9.79, 4.76], [9.19, 6.14, 6.94], [5.1, 0.83, 1.15], [4.5, 5.63, 1.67], [5.87, 7.68, 9.57], [7.36, 4.76, 5.7], [6.38, 3.44, 0.84], [6.49, 2.49, 3.94], [3.83, 5.54, 9.46], [7.08, 5.04, 2.92], [0.67, 8.34, 7.48], [0.3, 2.15, 0.31], [1.52, 6.74, 9.66], [1.99, 4.37, 0.61], [9.14, 2.02, 4.75], [9.09, 7.36, 9.28], [1.98, 3.29, 8.27], [7.43, 4.77, 8.37], [3.98, 7.25, 4.33], [8.16, 0.86, 2.64], [0.38, 0.77, 6.62], [7.17, 7.15, 4.76], [9.29, 8.1, 5.46], [0.12, 10.37, 9.33], [2.47, 3.02, 5.45], [3.43, 2.22, 2.81], [4.73, 4.56, 4.34], [5.7, 3.36, 7.1], [7.08, 1.17, 6.32], [9.59, 5.66, 3.86], [5.46, 6.09, 7.12], [0.81, 2.94, 2.98], [1.93, 5.73, 6.83], [9.16, 3.95, 1.57], [8.61, 8.39, 2.87], [2.71, 0.08, 7.91], [8.07, 9.17, 7.63], [5.32, 9.18, 6.63], [0.01, 10.14, 1.57], [7.53, 6.12, 0.79], [3.14, 9.68, 2.71], [2.34, 7.08, 1.82], [7.74, 9.25, 0.41], [9.93, 4.69, 9.32], [2.22, 5.14, 3.55], [2.68, 9.5, 5.51], [8.71, 2.65, 7.79], [4.11, 2.64, 9.74], [2.3, 0.46, 0.49], [6.63, 1.34, 9.18]], "Si": [[6.42, 4.81, 7.12], [0.68, 0.59, 0.35], [8.11, 8.42, 4.37]]}}, "density": {"method": "The volume that VASP's r²SCAN+rVV10 gave after the learned potential's quench.", "known_error": "It was 4% from the measured density (root mean square) in 45 oxide glasses and dense films.", "g_per_cm3": 2.65}, "thermal_conductivity": {"method": "Calculated by the harmonic theory of Allen and Feldman, in r²SCAN+rVV10 without spin, by our plane-wave PAW DFT code. That relaxed the cell's atoms again at its volume, to 0.003 eV/Å, and found its force constants by perturbation theory, at 500 eV and Γ. They were interpolated to 4×4×4 wavevectors, with the long-ranged forces of the Born charges. A mode's diffusivity sums its couplings to the others by the heat flux, and we gave that sum's delta function a Gaussian's standard deviation of 1.5 meV, which is four spacings of the lower half of the modes. The modes have Bose–Einstein statistics, and the structure is frozen at every temperature. Anharmonicity, the long free paths of sound waves, any electrons' heat and a film's interfaces are left out.", "known_error": "It usually reads low, and it failed its check on films. For about 55 bulk oxide glasses at room temperature, it gave a median 0.8 of the measured value, and 0.65 to 1.1 for eight in ten. About a quarter of those were measured as diffusivities, which we multiplied by our own heat capacities. For 19 oxide and nitride films the median was 0.8 too, but that range was 0.5 to 1.6, and it predicted the changes between one laboratory's films no better than assuming none. In–Zn and In–Ga–Zn oxides read 0.45 to 0.75, and no oxide of Hf or Zr could be checked. Other temperatures are nearly unchecked, and the cold values can be much lower still, as Si₃N₄'s was at 100 K.", "at_300_k_w_per_m_k": 1.32, "along_x_y_and_z_at_300_k_w_per_m_k": [1.31, 1.22, 1.44], "by_temperature_w_per_m_k": {"100 K": 0.538, "150 K": 0.831, "200 K": 1.05, "250 K": 1.21, "300 K": 1.32, "400 K": 1.47, "500 K": 1.56, "600 K": 1.61}}, "dielectric_response": {"method": "Perturbation theory in r²SCAN+rVV10 by our DFT code, on a shifted 2×2×2 mesh, with the ions' part from the harmonic modes at Γ. One soft mode can dominate that part in a cell.", "known_error": "These weren't themselves checked against measurements. In 356 oxide cells both constants were a median 2% above those of a method in VASP, whose static constant erred by about 25% against measured oxides. That one was 1.6 to 1.8 times too high for five of nine films with much La or Zr, and only 0.4 to 0.6 of the four highest measured constants, those of Nb₂O₅, SrTa₂O₆, LaLuO₃ and a bismuth borate.", "electronic_dielectric_constant": 2.58, "static_dielectric_constant": 7.33, "mean_born_charges_e": {"Al": 2.62, "Li": 1.03, "O": -1.75, "Si": 2.89}}, "run_times": ["r²SCAN+rVV10 relaxation, perturbation theory with a field and Allen–Feldman sums in our DFT code (99 atoms): 311 s on 16 vCPUs (AMD EPYC)."]}